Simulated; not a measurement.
{"formula": "C18H10CrO5", "space_group": "P-1", "property": "Bader charges", "method": {"name": "r²SCAN+rVV10, with Bader's analysis of the density", "program": "our DFT code", "known_error": "In our tests on over 100 crystals, our DFT code's and VASP's mean charges of an element differed by 0.01 e in the median, and by about 0.3 e at most, in perchlorates, where our DFT code's match a calculation with all the electrons."}, "notes": ["Sites are numbered by element in the order of the structure's list, and are given only where an element's atoms differ by 0.05 e or more.", "A Bader charge is not an oxidation state: in a salt it's usually smaller, and in an alloy it also counts how the atoms share the space.", "Our own script averages the atoms' charges, and gives any maximum of the density on a bond between two like atoms of a non-metal or metalloid to those atoms.", "The remaining notes are on the crystal's structure and ground state.", "In a crystal of molecules, the gap in r²SCAN+rVV10 was typically 35 to 45% narrower than by G₀W₀ in our tests."], "values": {"mean_charges_e": {"Cr": 1.19, "H": 0.1, "C": 0.21, "O": -1.21}, "charges_of_unlike_sites_e": {"H1": 0.1, "H2": 0.11, "H3": 0.13, "H4": 0.14, "H5": 0.07, "H6": 0.1, "H7": 0.09, "H8": 0.07, "H9": 0.12, "H10": 0.1, "C1": -0.09, "C2": 0.86, "C3": -0.11, "C4": -0.09, "C5": 0.86, "C6": -0.12, "C7": 0.5, "C8": 0.85, "C9": 0.01, "C10": 0.44, "C11": -0.1, "C12": -0.11, "C13": -0.02, "C14": 0.01, "C15": -0.02, "C16": -0.01, "C17": -0.02, "C18": 1.0}, "mean_basin_volumes_Å3": {"Cr": 9.0, "H": 6.1, "C": 10.0, "O": 18.1}}, "structure": {"cell": {"a": 7.203, "b": 9.273, "c": 11.575, "alpha": 78.86, "beta": 79.04, "gamma": 70.52}, "sites": [["Cr", "2i", 0.0539, 0.1484, 0.1454], ["H", "2i", 0.0525, 0.5712, 0.4069], ["H", "2i", 0.1065, 0.8091, 0.1531], ["H", "2i", 0.1724, 0.0601, 0.7073], ["H", "2i", 0.1806, 0.2011, 0.365], ["H", "2i", 0.2835, 0.4325, 0.245], ["H", "2i", 0.2638, 0.3885, 0.7051], ["H", "2i", 0.4002, 0.9366, 0.5982], ["H", "2i", 0.3787, 0.5448, 0.8123], ["H", "2i", 0.4201, 0.8778, 0.1117], ["H", "2i", 0.459, 0.0724, 0.2186], ["C", "2i", 0.0181, 0.9186, 0.6595], ["C", "2i", 0.0232, 0.3538, 0.1359], ["C", "2i", 0.0363, 0.03, 0.7217], ["C", "2i", 0.1236, 0.8932, 0.1996], ["C", "2i", 0.1659, 0.1557, 0.9907], ["C", "2i", 0.1644, 0.1162, 0.3184], ["C", "2i", 0.1855, 0.8366, 0.5787], ["C", "2i", 0.1879, 0.8021, 0.9041], ["C", "2i", 0.2041, 0.5746, 0.3826], ["C", "2i", 0.2707, 0.6626, 0.4403], ["C", "2i", 0.301, 0.932, 0.1766], ["C", "2i", 0.3234, 0.041, 0.238], ["C", "2i", 0.3329, 0.4995, 0.2926], ["C", "2i", 0.3692, 0.8546, 0.5559], ["C", "2i", 0.4108, 0.4015, 0.6809], ["C", "2i", 0.4624, 0.6752, 0.4108], ["C", "2i", 0.4752, 0.4878, 0.74], ["C", "2i", 0.4763, 0.2281, 0.5275], ["O", "2i", 0.0038, 0.4837, 0.1314], ["O", "2i", 0.1366, 0.7393, 0.5257], ["O", "2i", 0.2376, 0.1577, 0.892], ["O", "2i", 0.3061, 0.2163, 0.5481], ["O", "2i", 0.3428, 0.771, 0.9345]], "relaxed_in": "r²SCAN+rVV10", "starting_structure": "a measured one from the Crystallography Open Database"}, "ground_state": {"method": "r²SCAN+rVV10", "program": "our DFT code", "energy_above_hull_meV_per_atom": 320, "magnetic_order": "none"}, "notes_on_the_results": {"notes": ["The basins leave out 4% of the cell, where the density is under 0.001 electrons per bohr³.", "The remaining notes are on the crystal's structure and ground state.", "Its volume ends 5% smaller than in the measured structure from which it began. The calculation leaves out thermal and zero-point expansion."]}, "run_times": {"this_property": ["Our DFT code, r²SCAN+rVV10 single point with Bader charges (68 atoms, 60 k-points): 70 s on 16 vCPUs (Intel Xeon)."]}}